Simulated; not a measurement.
{"formula": "InAl3As4", "space_group": "P-43m", "property": "core-level shift in X-ray photoemission", "of": {"line": "In 3d", "reference": "indium, in space group 139"}, "method": {"name": "r²SCAN without spin–orbit coupling, with a core electron taken out of one atom in a supercell of 32 atoms, and the valence electrons relaxed (ΔSCF). Our own script subtracts the reference crystal's result", "program": "VASP 6.6.1, with our DFT code and pydefect 0.10.1 for a charged supercell's images", "known_error": "In our tests on 31 lines of mostly covalent crystals with a gap and no oxygen or halogen, it missed the measured shifts by 0.3 eV on average, usually too high, and by about 0.9 in diamond, AlN and ZnS, while in ionic oxides most shifts were about 1 eV too high."}, "notes": ["The hole leaves the supercell charged. The screening part includes a correction of +0.25 eV for its periodic images, with the electrons' permittivity of 9.0 that our DFT code gives in r²SCAN.", "Counted from the valence band's top, as the known error's measurements of such crystals are too, a shift tells as much of that top as of the atom's charge. Counted from the Fermi level, as most spectra are, the line would lie higher by up to that top's real distance from the conduction band. The top is r²SCAN's, whose error differs between kinds of state, so a small shift between two crystals with unlike tops may be the functional's.", "A positive shift is a higher binding energy than the reference's. The initial-state part is from the level's depth in the ground state, and the screening part is positive where the hole is screened less well than in the reference. Satellites, vibrations and surfaces are left out.", "The level's depth is from the crystal's own cell, and the screening part from two runs of the supercell with the same settings, with the hole and without. There the hole's atom is a species of its own, and the others may have softer PAW files.", "The reference was calculated at its measured structure.", "The remaining notes are on the crystal's structure and ground state.", "The gap in r²SCAN is typically 20 to 30% too narrow, by our tests."], "values": {"binding_energy_from_the_valence_band_top_eV": 443.63, "binding_energy_shift_eV": -0.27, "initial_state_part_eV": -0.86, "screening_part_eV": 0.59, "counted_from": "the valence band's top", "reference_counted_from": "the Fermi level"}, "structure": {"cell": {"a": 5.78}, "sites": [["In", "1a", 0, 0, 0], ["Al", "3c", 0, 0.5, 0.5], ["As", "4e", 0.2606, 0.2606, 0.2606]], "relaxed_in": "r²SCAN", "starting_structure": "an ordered model of a disordered alloy, made by putting other elements into a structure from the Materials Project or the Crystallography Open Database and relaxing it with the learned potential PET-OMat"}, "ground_state": {"method": "r²SCAN", "program": "our DFT code", "energy_above_hull_meV_per_atom": 11, "magnetic_order": "none"}, "run_times": {"this_property": ["Our DFT code, r²SCAN DFPT permittivity and Born charges with their ground state (8 atoms, 5×5×5 k-mesh, 5×5×5 k-mesh for the density and further k-points of its own for the field's response): 25 s on 4 vCPUs (AMD EPYC).", "pydefect, image-charge correction: 1 s on 4 vCPUs (AMD EPYC).", "Its runs, timed or not, include those on its reference."]}}